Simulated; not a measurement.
{"material": "amorphous Hf₆₄Zr₃₆ oxide", "family": "amorphous high-κ oxides", "design": {"base": "Hf", "second": "Zr", "second_percent": 36, "third": null, "third_percent": 0, "fourth": null, "fourth_percent": 0, "nitrogen": 0}, "nominal_atomic_percent": {"Hf": 21.33, "O": 66.67, "Zr": 12.0}, "method": "One cell of this glass, which learned potentials quenched from the melt and DFT then relaxed. One cell's values scatter about the glass's. Springs kept the hot anions from pairing. So fast a quench leaves more disorder than a real glass has, and the composition may really crystallise or unmix. VASP then calculated the cells in r²SCAN+rVV10 at one k-point, without spin. A cell counts as relaxed if no force is over 0.15 eV/Å. A learned potential proposes how the ions follow a strain or a field, and directions in which it slides are pinned. That can leave one cell's modulus a fifth too high. The moduli are Voigt's averages, an upper bound. Neighbours are counted within 1.32 times the cation's usual distance to its three nearest anions, and their means are over the cations. The mean bond length averages each kind of bond's median. The formation energy is from the elements' crystals and molecules, whose runs had their own cutoff and k-meshes, with no correction. The electrons' responses are plain r²SCAN's. The spectrum is of independent electrons on a finer mesh, with the empty bands raised by HSE06's shift. Tauc's line is fitted where α is 30,000 to 200,000 per cm, and no gap is given where it ends well below the cells' lowest transitions. The index is at 633 nm, from ε∞ in a finite field, with that spectrum's dispersion.", "check_against_measurements": {"summary": "Against measurements on dense films and bulk glasses of oxides and oxynitrides, this method's mean error, and its root-mean-square error in a change, were: density 1% low and 5% (45 cases); Young's modulus 18% low and 21% (29 cases); index 1% high and 3% (34 cases); dielectric constant κ 3% low and 37% (76 cases); Tauc gap 13% low and 23% (31 cases, and 1 with no value). Over amorphous materials of all sorts, they were 1% high and 2% for 50 bond lengths, and 1% high and 13% for 53 coordination numbers. No formation energy or thermal conductivity was compared.", "properties": {"density": {"bar": "met", "least_change_taken_as_resolved": "12%"}, "Young's modulus": {"bar": "missed, with an error in a change of 21% (23% among films), against a bar of 11% and 64% for predicting no change", "least_change_taken_as_resolved": "26%"}, "refractive index": {"bar": "missed, with an error in a change of 4.1% among films, against a bar of 3.5% and 19% for predicting no change", "least_change_taken_as_resolved": "7%"}, "dielectric constant κ": {"bar": "missed, with an error in a change of 37% (45% among films), against a bar of 15% and 90% for predicting no change", "least_change_taken_as_resolved": "57%"}, "Tauc gap": {"bar": "missed, with an error in a change of 23%, against a bar of 9% and 39% for predicting no change", "least_change_taken_as_resolved": "26%"}, "mean bond length": {"bar": "missed, with an error in a change of 2.7% among films, against a bar of 2% and 22% for predicting no change", "least_change_taken_as_resolved": "4%"}, "mean coordination number": {"bar": "missed, with an error in a change of 13% (15% among films), against a bar of 10% and 69% for predicting no change", "least_change_taken_as_resolved": "17%"}}}, "known_limit": "In the comparison with measurements, five of nine films with much La or Zr had a calculated κ of 1.6 to 1.8 times the measured one, though two of LaLuO₃ had a third too little. So a rise in κ that comes from adding either may not be real.", "atoms_in_the_cell": {"Hf": 21, "O": 66, "Zr": 12}, "density_g_per_cm3": 8.089, "youngs_modulus_gpa": 172.267, "mean_coordination": 6.273, "mean_bond_length_angstrom": 2.116, "formation_energy_ev_per_atom": -3.705, "static_dielectric_constant": 21.056, "refractive_index": 2.144, "tauc_gap_ev": 5.209, "bulk_modulus_gpa": 155.06, "shear_modulus_gpa": 65.509, "electronic_dielectric_constant": 4.454, "hse06_gap_between_levels_at_gamma_ev": 4.894, "failures": [], "structure_from_the_learned_potential": {"cubic_cell_side_angstrom": 10.671, "positions_angstrom": {"Hf": [[9.506, 0.508, 1.558], [9.48, 4.822, 5.691], [7.556, 6.966, 9.985], [4.449, 4.575, 5.675], [6.899, 0.186, 6.468], [6.802, 3.631, 8.207], [4.076, 6.489, 8.32], [8.633, 9.76, 9.038], [4.721, 7.665, 4.002], [3.95, 1.867, 10.257], [4.605, 9.823, 8.399], [7.792, 5.781, 2.746], [8.335, 8.588, 3.957], [2.79, 2.771, 3.042], [9.981, 1.743, 7.857], [10.265, 3.499, 2.836], [4.387, 7.922, 0.736], [0.106, 6.875, 8.331], [6.439, 10.323, 1.054], [2.287, 4.751, 0.167], [7.171, 6.993, 6.605]], "O": [[4.244, 5.908, 10.528], [1.029, 8.032, 2.963], [6.67, 7.308, 3.447], [10.397, 0.163, 9.182], [7.043, 8.811, 5.624], [6.233, 8.491, 0.092], [9.115, 7.349, 2.477], [4.893, 0.025, 10.426], [8.065, 9.961, 2.403], [3.003, 5.615, 6.853], [1.038, 2.531, 4.021], [0.657, 8.188, 9.698], [4.757, 10.583, 6.283], [0.076, 5.063, 7.256], [1.448, 3.983, 1.958], [7.421, 4.838, 9.862], [2.827, 7.09, 4.779], [5.186, 9.253, 2.424], [6.661, 0.741, 4.559], [3.838, 3.448, 1.17], [3.306, 4.533, 3.943], [5.986, 3.54, 4.94], [7.883, 5.014, 6.964], [2.147, 1.087, 10.545], [1.438, 6.349, 1.148], [4.108, 1.203, 8.357], [9.719, 2.588, 5.974], [6.604, 4.026, 2.245], [3.908, 6.804, 2.427], [9.65, 6.174, 10.046], [5.809, 2.904, 9.961], [8.68, 6.686, 5.145], [3.236, 3.21, 6.585], [0.748, 7.899, 6.78], [8.802, 8.468, 10.596], [9.573, 9.85, 4.764], [2.009, 5.99, 9.046], [2.717, 9.109, 0.855], [0.227, 9.75, 0.968], [2.46, 10.035, 7.921], [5.225, 4.738, 7.703], [9.324, 4.893, 1.635], [1.248, 2.09, 7.581], [5.48, 6.397, 5.525], [5.936, 1.298, 2.252], [8.875, 0.176, 7.184], [9.862, 2.443, 1.013], [6.204, 7.01, 8.438], [8.801, 2.919, 8.868], [0.671, 3.963, 9.802], [4.051, 8.162, 7.053], [8.064, 0.33, 10.647], [1.563, 0.04, 5.556], [8.719, 7.775, 8.074], [3.158, 3.593, 9.353], [6.667, 9.879, 8.294], [3.825, 8.256, 9.48], [6.765, 1.989, 7.18], [0.426, 0.4, 2.911], [0.247, 5.152, 4.142], [9.053, 1.767, 3.319], [3.751, 1.801, 4.649], [8.512, 4.158, 3.968], [3.235, 0.832, 2.426], [3.418, 9.379, 4.181], [6.727, 6.23, 1.055]], "Zr": [[1.574, 10.026, 9.819], [4.754, 0.291, 3.798], [9.467, 4.108, 10.409], [1.855, 6.12, 3.293], [1.909, 4.135, 7.84], [2.337, 8.738, 6.083], [3.018, 1.247, 6.608], [10.508, 0.906, 4.806], [10.538, 7.68, 0.973], [5.663, 4.468, 0.543], [7.053, 2.566, 3.642], [1.927, 9.815, 2.542]]}}, "structure_relaxed_by_dft": {"cubic_cell_side_angstrom": 10.659, "positions_angstrom": {"Hf": [[9.507, 0.513, 1.554], [9.462, 4.807, 5.693], [7.534, 6.97, 9.963], [4.445, 4.566, 5.677], [6.908, 0.177, 6.444], [6.788, 3.616, 8.201], [4.064, 6.489, 8.308], [8.663, 9.742, 9.014], [4.718, 7.664, 4.007], [3.957, 1.853, 10.264], [4.633, 9.813, 8.389], [7.776, 5.769, 2.735], [8.319, 8.571, 3.954], [2.789, 2.776, 3.038], [9.974, 1.759, 7.864], [10.258, 3.506, 2.841], [4.361, 7.913, 0.736], [0.103, 6.844, 8.335], [6.462, 10.291, 1.039], [2.28, 4.749, 0.165], [7.155, 6.974, 6.598]], "O": [[4.226, 5.91, 10.51], [1.023, 8.025, 2.976], [6.658, 7.296, 3.44], [10.413, 0.168, 9.155], [7.01, 8.795, 5.605], [6.208, 8.468, 0.081], [9.102, 7.338, 2.48], [4.891, 0.007, 10.415], [8.066, 9.948, 2.395], [2.992, 5.611, 6.846], [1.03, 2.52, 4.003], [0.625, 8.192, 9.676], [4.779, 10.574, 6.295], [0.074, 5.044, 7.25], [1.452, 4.001, 1.963], [7.398, 4.845, 9.857], [2.831, 7.084, 4.779], [5.183, 9.237, 2.418], [6.66, 0.736, 4.535], [3.832, 3.445, 1.175], [3.291, 4.527, 3.956], [5.976, 3.542, 4.916], [7.87, 5.013, 6.973], [2.144, 1.082, 10.515], [1.43, 6.353, 1.139], [4.111, 1.193, 8.363], [9.685, 2.603, 5.968], [6.612, 4.004, 2.224], [3.911, 6.79, 2.429], [9.63, 6.169, 10.038], [5.801, 2.9, 9.941], [8.662, 6.68, 5.143], [3.276, 3.194, 6.605], [0.74, 7.876, 6.784], [8.777, 8.466, 10.598], [9.528, 9.848, 4.782], [1.995, 5.979, 9.038], [2.698, 9.093, 0.872], [0.233, 9.745, 0.967], [2.476, 10.03, 7.895], [5.22, 4.743, 7.699], [9.321, 4.902, 1.639], [1.243, 2.094, 7.528], [5.472, 6.386, 5.518], [5.932, 1.281, 2.218], [8.88, 0.203, 7.17], [9.87, 2.45, 1.017], [6.176, 7.018, 8.426], [8.77, 2.917, 8.866], [0.661, 3.955, 9.79], [4.055, 8.155, 7.04], [8.072, 0.328, 10.62], [1.556, 0.026, 5.539], [8.695, 7.754, 8.075], [3.151, 3.581, 9.352], [6.692, 9.871, 8.281], [3.795, 8.263, 9.47], [6.754, 1.991, 7.145], [0.403, 0.383, 2.926], [0.247, 5.146, 4.151], [9.046, 1.769, 3.309], [3.744, 1.789, 4.635], [8.502, 4.156, 3.966], [3.224, 0.841, 2.403], [3.42, 9.379, 4.177], [6.708, 6.227, 1.058]], "Zr": [[1.599, 9.995, 9.802], [4.758, 0.292, 3.767], [9.445, 4.105, 10.406], [1.854, 6.113, 3.295], [1.912, 4.119, 7.831], [2.327, 8.72, 6.08], [3.029, 1.235, 6.6], [10.484, 0.91, 4.825], [10.513, 7.677, 0.979], [5.66, 4.474, 0.539], [7.056, 2.556, 3.63], [1.919, 9.811, 2.562]]}}, "run_times": ["melt and quench on the learned potential PET-MAD-S 1.6, 6 runs (99 to 102 atoms): 6,183 to 7,429 s each on 4 vCPUs (AMD EPYC).", "r²SCAN+rVV10 relaxation in VASP, 6 runs (99 to 102 atoms): 287 to 1,202 s each on 16 vCPUs (AMD EPYC, Intel Xeon).", "r²SCAN response to a field in VASP, 4 runs (99 to 102 atoms): 1,475 to 4,545 s each on 16 vCPUs (AMD EPYC).", "r²SCAN+rVV10 force constants in VASP, 4 runs (99 to 102 atoms): 515 to 821 s each on 16 vCPUs (AMD EPYC, Intel Xeon).", "r²SCAN+rVV10 elastic constants in VASP, 6 runs (99 to 102 atoms): 889 to 1,185 s each on 16 vCPUs (AMD EPYC, Intel Xeon).", "HSE06 levels in VASP, 4 runs (99 to 102 atoms): 216 to 321 s each on 16 vCPUs (AMD EPYC).", "r²SCAN optical spectrum in VASP, 4 runs (99 to 102 atoms): 567 to 594 s each on 16 vCPUs (AMD EPYC, Intel Xeon)."]}